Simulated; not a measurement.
{"formula": "NaTl2CrBr6", "space_group": "P2_1/c", "property": "Bader charges", "method": {"name": "r²SCAN+U+rVV10 (U = 1 eV on Cr), with Bader's analysis of the density", "program": "our DFT code", "known_error": "In our tests on over 100 crystals, our DFT code's and VASP's mean charges of an element differed by 0.01 e in the median, and by about 0.3 e at most, in perchlorates, where our DFT code's match a calculation with all the electrons."}, "notes": ["A Bader charge is not an oxidation state: in a salt it's usually smaller, and in an alloy it also counts how the atoms share the space.", "Our own script averages the atoms' charges, and gives any maximum of the density on a bond between two like atoms of a non-metal or metalloid to those atoms.", "The values leave out spin–orbit coupling.", "The remaining notes are on the crystal's structure and ground state.", "In our tests on five chlorides and bromides, the gap in r²SCAN with a U was up to 1.5 eV too narrow.", "r²SCAN+U+rVV10 can choose the wrong magnetic order, or give one to a crystal that really has none."], "caution": "The crystal's structure or ground state is in some doubt; see the notes after the results.", "structure": {"cell": {"a": 7.275, "b": 7.553, "c": 12.777, "beta": 124.03}, "sites": [["Na", "2a", 0, 0, 0], ["Tl", "4e", 0.2296, 0.0683, 0.7509], ["Cr", "2d", 0.5, 0, 0.5], ["Br", "4e", 0.1792, 0.1822, 0.4645], ["Br", "4e", 0.2884, 0.7187, 0.4691], ["Br", "4e", 0.3394, 0.0022, 0.2667]], "relaxed_in": "r²SCAN+U+rVV10 (U = 1 eV on Cr)", "starting_structure": "a calculated one from the Alexandria database"}, "values": {"mean_charges_e": {"Na": 0.87, "Tl": 0.72, "Cr": 1.52, "Br": -0.64}, "mean_basin_volumes_Å3": {"Na": 9.2, "Tl": 31.2, "Cr": 10.2, "Br": 34.9}}, "ground_state": {"method": "r²SCAN+U+rVV10", "program": "our DFT code", "energy_above_hull_meV_per_atom": 20, "magnetic_order": "ferromagnetic", "kind_of_order_is_decided_in_this_method": false}, "notes_on_the_results": {"notes": ["The remaining notes are on the crystal's structure and ground state.", "The magnetic order is undecided, since the lowest states are too close to rank with confidence. The spins lie 7.3 Å or more apart and hardly couple, so they would be paramagnetic at all but the lowest temperatures.", "The gap depends on the order: in r²SCAN+U+rVV10 and on the same k-points, another state, with opposed spins and no net moment, has a gap that is 0.18 eV wider."]}, "run_times": {"this_property": ["Our DFT code, r²SCAN+U+rVV10 single point with Bader charges (20 atoms, 72 k-points, spin-polarised): 54 s on 16 vCPUs (Intel Xeon)."]}}